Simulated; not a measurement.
{"property": "adsorption energy", "adsorbate": "SiH4", "adsorbate_name": "silane", "adsorbate_formula": "H4Si", "surface": "TiN(111), with a full layer of O in the places of the next N, and H on one O in three", "series": ["Adsorption of the hydrides of Si, P, S and Cl on TiN(111), with a full layer of O in the places of the next N, and H on one O in three, changing the element", "Adsorption of the chlorosilanes on TiN(111), with a full layer of O in the places of the next N, and H on one O in three, changing the number of Cl", "Adsorption of the methylsilanes on TiN(111), with a full layer of O in the places of the next N, and H on one O in three, changing the number of methyl groups", "Adsorption of the dimethylaminosilanes on TiN(111), with a full layer of O in the places of the next N, and H on one O in three, changing the number of amino groups", "Adsorption of the compounds SiX4 on TiN(111), with a full layer of O in the places of the next N, and H on one O in three, changing the ligands", "Adsorption of SiH4 on the metals, nitrides and oxides that meet in selective deposition, changing the surface", "Adsorption of SiH4 on TiN(111), changing how the surface is ended"], "definition": "The energy of the slab with one adsorbate, less those of the relaxed clean slab and the free adsorbate, so that a negative one means binding. It has no zero-point, thermal or spin–orbit term.", "method": "Plane-wave PAW DFT, with a dipole correction and Gaussian smearing of 0.2 eV, extrapolated to none. r²SCAN+rVV10 relaxed the slabs at a cutoff of 570 eV with a shifted 2×2 mesh, and their energies are single points with a shifted 3×3 mesh. rev-vdW-DF2 and vdW-DF2 each relaxed the lowest structure and its references again, with no search of its own (so a looser form may be lower in it) and with the slab scaled to its own lattice, at 510 eV (570 for vdW-DF2). The free adsorbate is in a box, at Γ with 0.01 eV of smearing. The DFT code's cutoffs are the middle of a smooth edge, and its single points have its search for lower electronic states. The slab's runs have no spin.", "slab": "The slab was cut from the bulk crystal, with 7 atomic layers, of which 4 are Ti. The lowest 3 are held at the bulk's places. A held layer of O covers its back. Its cell has 48 Ti, 36 N, 24 O and 4 H, and one adsorbate on one side, which is 1.08 per nm².", "search": "The learned potential PET-MAD with D3 and another learned potential proposed poses from 208 starts and 48 further moves. DFT took a few steps in 5 trials, and went on to relax 4. The search was for the whole molecule, and didn't look for its reactions, whose products may lie much lower. Starts were put in contact, so a barrier may lie between the gas and a structure here.", "known_errors": "This sort of face wasn't checked against measurements. On others r²SCAN+rVV10 mostly bound small adsorbates too strongly, with mean errors of 23% for atoms, radicals and CO on bare metals, 31% for other molecules there and 41% on bare conducting compounds. Against the RPA on its own structures, on Cu, Ru, Mo and TiN, r²SCAN+rVV10 bound molecules more strongly by 0.42 eV on average (44%, in 38 cases), and atoms and radicals by 0.45 eV (12%, in 17). rev-vdW-DF2 did so by 21% and 13%. In 70 random cases, two searches that were at least as thorough as this one differed by over 0.05 eV in five (by up to 1.2 eV, or about 50%), and in a sixth only one of them found a minimum with the molecule whole. So a lower structure is missed in a few per cent or more. In 25 cases, 1.3 to 2 times the area moved the energy by 0.02 eV on average (1%), and 0.19 at most. On ten metallic faces two more held layers moved CO's and O's energies by 0.06 eV on average (2%), and by 0.13 at most.", "notes": ["The full, ordered layer is an idealised ending."], "adsorption_energy_eV": {"r²SCAN+rVV10": -0.31, "rev-vdW-DF2": -0.29, "vdW-DF2": -0.32}, "agreement": "The 3 functionals agree on the sign. They span 0.03 eV, or 10% of r²SCAN+rVV10's value.", "in_r²SCAN+rVV10": {"geometry": {"about": "A bond here is a distance within 0.4 Å of the sum of two covalent radii, or 0.3 Å with H.", "binding": "No atom of it is within bonding distance of the surface, and it has no ordinary hydrogen bond.", "pair_that_comes_nearest_to_a_bond_ang": {"adsorbate Si to surface O": 2.93}, "height_of_its_lowest_Si_over_the_outermost_O_ang": 2.89, "its_most_changed_bonds_free_and_adsorbed_ang": {"Si–H": [[1.481, 1.486], [1.481, 1.48], [1.481, 1.48], [1.481, 1.48]]}, "largest_move_in_the_slab_but_for_H_ang": {"Ti": 0.01}, "shortest_distance_to_its_periodic_images_ang": 8.01}, "parts_of_the_energy_eV": {"straining_the_slab": 0.0, "straining_the_adsorbate": 0.01, "joining_the_two_in_those_shapes": -0.32}, "rVV10's_term_within_the_whole_eV": -0.17, "bader_charges_e": {"net_on_the_adsorbate's_atoms": 0.01}, "dipole_of_the_free_adsorbate_debye": 0.0, "work_function_clean_and_covered_eV": [3.53, 3.7], "vibrations": {"about": "Harmonic and unscaled. The slab is fixed. Modes against the surface are rough, and those under 100 cm⁻¹ aren't listed.", "free_per_cm": [2243, 2243, 2242, 2233, 977, 977, 908, 907, 907], "adsorbed_per_cm": [2243, 2242, 2236, 2214, 971, 970, 890, 890, 889, 261, 261], "change_of_zero_point_energy_on_adsorption_eV": 0.04}, "other_relaxed_structures": [{"binding": "No atom of it is within bonding distance of the surface, and it has no ordinary hydrogen bond.", "energy_from_the_same_zero_eV": -0.28}], "structure": {"about": "In Å, from the slab's nearest atom, with z along the outward normal.", "cell_ang": [[10.347, 0.0, 0.0], [-5.174, 8.961, 0.0], [0.0, 0.0, 27.0]], "adsorbate": ["Si -2.56 -1.48 1.86", "H -3.91 -1.10 1.41", "H -1.55 -0.49 1.41", "H -2.20 -2.85 1.41", "H -2.56 -1.48 3.35"], "nearest_atoms_of_the_slab": ["H 0.00 0.00 0.00", "H -5.13 -0.01 0.00", "H -2.55 -4.45 0.00", "O -2.56 -1.48 -1.07", "O -2.56 -4.46 -0.96", "O 0.03 0.01 -0.96", "O -5.14 0.01 -0.96", "O -5.14 -2.97 -1.07", "O 0.03 -2.97 -1.07", "O -2.56 1.51 -1.07", "Ti -1.65 -2.90 -2.09", "Ti -4.24 -1.54 -2.10", "Ti -1.77 0.02 -2.10"]}}, "as_the_other_functionals_relaxed_it": {"rev-vdW-DF2": {"lattice_longer_by_percent": 0.1, "distance_from_its_Si_to_O_ang": 3.0}, "vdW-DF2": {"lattice_longer_by_percent": 2.5, "distance_from_its_Si_to_O_ang": 3.09}}, "orbital_levels_from_the_vacuum_eV": {"about": "An empty level within 1.2 eV of the vacuum is left out.", "r²SCAN+rVV10": {"free_adsorbate": {"highest_filled": -8.83}}}, "runs_below": "They are those on the slab with its adsorbate, and any that ran out of memory. The references' had like inputs, and are left out with their warnings. The first steps were stopped after six on purpose, which the DFT code can call a failure.", "run_times": ["relaxations with a learned potential, and not DFT (117 atoms): 12 s on one shared H100.", "search for poses with the learned potential PET-MAD-S 1.6.0 and D3 (117 atoms): 796 s on 16 vCPUs (Intel Xeon).", "r²SCAN+rVV10 first steps from several poses in the DFT code, 2 runs (117 atoms): 156 to 604 s each on 8 vCPUs (AMD EPYC).", "r²SCAN+rVV10 relaxation, 2 runs (117 atoms): 97 to 262 s each on 8 vCPUs (AMD EPYC).", "r²SCAN+rVV10 forces at displaced structures, for vibrations, in the DFT code (117 atoms): 2,255 s on 8 vCPUs (AMD EPYC).", "r²SCAN+rVV10 single point, 3 runs (117 atoms): 439 to 562 s each on 8 vCPUs (AMD EPYC).", "rev-vdW-DF2 relaxation (117 atoms): 139 s on 8 vCPUs (AMD EPYC).", "rev-vdW-DF2 single point (117 atoms): 141 s on 8 vCPUs (AMD EPYC).", "vdW-DF2 relaxation (117 atoms): 351 s on 8 vCPUs (AMD EPYC).", "vdW-DF2 single point (117 atoms): 178 s on 8 vCPUs (AMD EPYC)."]}